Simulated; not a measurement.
{"formula": "Ba2GaGeAs", "space_group": "Pmmn", "property": "plasma frequency and Fermi velocity", "method": {"name": "r²SCAN+rVV10", "program": "The DFT code and BoltzTraP2 26.3.1", "known_error": "In our tests on 28 metals, its plasma frequencies missed the measured ones by 13% in the median and were mostly too high, most of all in the magnets Fe and FeSn, at 1.7 and 2.6 times the measured."}, "notes": ["BoltzTraP2 interpolated the bands from 2040 irreducible k-points. The sums over the Fermi surface are at 300 K, without spin–orbit coupling. The plasma frequency is Drude's, unscreened. All electrons are taken to have one mean free path λ, which isn't calculated. Correlations that make electrons heavier are left out."], "caution": "Some of these results are doubtful; see the notes after them.", "structure": {"origin_choice": 2, "cell": {"a": 4.398, "b": 8.691, "c": 8.17}, "sites": [["Ba", "4e", 0.25, 0.0155, 0.2243], ["Ga", "2a", 0.25, 0.25, 0.5903], ["Ge", "2b", 0.25, 0.75, 0.5649], ["As", "2a", 0.25, 0.25, 0.8901]], "relaxed_in": "r²SCAN+rVV10", "starting_structure": "a calculated one from the Alexandria database"}, "values": {"plasma_frequency_eV": 0.73, "rms_fermi_velocity_1e5_m_per_s": 3.06, "resistivity_times_mean_free_path_1e-16_ohm_m2": 310, "lowest_plasma_frequency_eV": 0.33, "highest_plasma_frequency_eV": 0.97, "resistivity_times_mean_free_path_along_best_axis_1e-16_ohm_m2": 183, "resistivity_times_mean_free_path_along_worst_axis_1e-16_ohm_m2": null}, "ground_state": {"method": "r²SCAN+rVV10", "program": "dft", "energy_above_hull_meV_per_atom": 44, "magnetic_order": "none"}, "notes_on_the_results": {"notes": ["The plasma frequency is 0.97 eV along a, 0.74 along b and 0.33 along c, with a root mean square of 0.73. On their own k-mesh, these sums have 0.068 states per eV and atom at the Fermi level.", "The resistivity times λ is 183 × 10⁻¹⁶ Ω m² along a, 302 along b and 1100 along c, with a harmonic mean of 310. A product of over 999 isn't given as a value, since it is only rough, and the k-mesh's noise can make it far too low.", "In this method it has few carriers, whose number rests on a slight overlap of the bands, so these figures are only rough.", "The remaining notes are on the crystal's structure and ground state.", "The ground state's bands, in r²SCAN+rVV10, touch or overlap only slightly, and that functional can close a real gap."]}, "run_times": {"this_property": ["r²SCAN+rVV10 single point with band energies, 9 runs (10 atoms, 72 k-points): from 10 s (bands at 60 k-points) to 72 s (bands at 2,040 k-points) on 16 vCPUs (AMD EPYC), summing to 3.6 min.", "BoltzTraP2, band interpolation and Boltzmann transport, 5 runs (10 atoms, 5 bands): from 2 s (60 irreducible k-points) to 19 s (2,040 irreducible k-points) on 4 vCPUs (Intel Xeon), summing to 29 s.", "Together these used 60 vCPU-minutes."]}}